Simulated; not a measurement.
{"formula": "Ba3FeO4", "space_group": "R-3c", "property": "magnetocrystalline anisotropy and orbital moments", "method": {"name": "r²SCAN with spin–orbit coupling, by second variation with a local stand-in for r²SCAN's exchange–correlation kernel in the spins' response", "program": "dft", "known_error": "On insulators with first-row d³ or high-spin d⁵ ions in our tests, it missed the measured anisotropy by up to 0.35 meV per magnetic atom."}, "notes": ["These values belong to the calculated collinear order, which may well not be the real one, and another order would have others.", "In the calculated order, spins are opposed in half of the Fe–Fe pairs at 5.35 Å and in all at 7.20 Å. The real crystal's pattern can be another.", "Orbital moments are means over a site's atoms, within atomic spheres, in second variation, and positive where parallel to the atom's spin.", "None of the insulators with first-row d³ or high-spin d⁵ ions that we set against measurement had a measured anisotropy over 0.3 meV per magnetic atom. Where the calculated one was larger, PBE and r²SCAN have differed by as much as a factor of two or three.", "The finest k-mesh has 200 points, with 318 empty bands and a smearing of 0.05 eV.", "The anisotropy is for 0 K, and includes the dipolar energy. We haven't tested the orbital moments against measurements.", "An element's sites are numbered as they come in the structure.", "The remaining notes are on the crystal's structure and ground state.", "In our tests on oxides, the gap in r²SCAN with a U missed measured ones by 0.5 eV on average, and was about as often too wide as too narrow.", "r²SCAN+U can choose the wrong magnetic order, or give one to a crystal that really has none."], "structure": {"cell": {"a": 7.905, "c": 16.714}, "sites": [["Ba", "18e", 0.418, 0, 0.25], ["Fe", "6a", 0, 0, 0.25], ["O", "6b", 0, 0, 0], ["O", "18e", 0.7637, 0, 0.25]], "relaxed_in": "r²SCAN+U (U = 2.5 eV on Fe)", "starting_structure": "a guess, made by putting other elements into another crystal's structure, and relaxing or resizing it with learned potentials"}, "values": {"anisotropy_constant_MJ_per_m3": -0.74, "anisotropy_energy_meV_per_magnetic_atom": -0.69, "easy_plane_at_right_angles_to": "c", "direction_is_clear_of_the_known_error": true, "orbital_moments_μB": {"spins along c": {"Fe": 0.01}, "spins along a": {"Fe": 0.038}}}, "ground_state": {"method": "r²SCAN+U", "program": "dft", "energy_above_hull_meV_per_atom": 0, "magnetic_order": "antiferromagnetic"}, "notes_on_the_results": {"notes": ["Spin–orbit coupling is added to the collinear state by second variation. In r²SCAN the spin moments within atomic spheres are Fe ±3.10, O2 ±0.16 μB. This calculation leaves out the U, so its moments and gap differ from the ground state's. Without spin–orbit coupling, and on a rough k-mesh, the gap is about 2.4 eV.", "The spins lie in the plane at right angles to c. Along c they cost 0.69 meV per magnetic atom more, so K = −0.74 MJ/m³.", "In meV per magnetic atom, the energy along a less that along c is made of −0.66 from spin–orbit coupling in second variation and −0.04 from the dipolar fields of every atom's moment, an anion's too (without a sample's shape). Half the change in each element's spin–orbit energy is Ba −0.06, Fe −0.66, O +0.07. That splits what two elements cause together equally between them, and would add up to the first part if second order were exact."]}, "run_times": {"this_property": ["r²SCAN single point with force-theorem magnetic anisotropy, 2 runs (32 atoms, 25 k-points, spin-polarised): 1.7 min and 3.7 min (200-point k-mesh for the non-self-consistent bands) on 16 vCPUs (AMD EPYC).", "pymatgen, Ewald sums of magnetic dipoles: 1 s on 4 vCPUs (Intel Xeon).", "Together these used 87 vCPU-minutes."]}}